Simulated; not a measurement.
{"formula": "BaZn(CO3)F2", "space_group": "P6_3/m", "property": "phonon spectrum", "method": {"name": "harmonic phonons by finite displacements in r²SCAN", "program": "The DFT code for the forces and phonopy 4.13 for the interpolation, with our own scripts for the force constants and sums", "known_error": "In our tests of r²SCAN on insulators without moments, the highest optical frequency at Γ, without any longitudinal shift, was typically 1.3% from the measured one (91 crystals) and the entropy at 298 K 1.2% (62), with nine in ten within about 6 and 4%, but one soft polar mode was 30% too low."}, "notes": ["The force constants are from frozen waves at 4 distinct wavevectors, on a superlattice that is at least 9 Å across.", "The LO–TO splitting is from Born charges and ε∞ found by perturbation theory with r²SCAN.", "The optical frequencies at Γ are without the shift of the longitudinal modes.", "On a superlattice under 10 Å across the displacements may be off by 5% or more, since it has few of the long waves on which they rest.", "The sums over the modes are given whether or not the crystal survives to each temperature, and leave out anharmonicity and thermal expansion.", "An instability between the calculated wavevectors could be missed, as could a weak one to a uniform strain.", "The Debye temperature is that of a Debye spectrum with the same mean frequency, and can lie far from the usual one, which rests on the sound waves.", "The dispersion's lines are in the reciprocal axes of the conventional cell, and run from Γ up to the wave that doubles the primitive cell. A point with * is interpolated, which is least sure for the lowest branches, and can make a real mode imaginary. At ζ = 0 the longitudinal modes have their shift for that direction. On a superlattice under 10 Å across, a low mode with * can be off by half or more, as one was in our test of HfVGe.", "The remaining notes are on the crystal's structure and ground state.", "The gap in r²SCAN is typically 20 to 30% too narrow, by our tests."], "structure": {"cell": {"a": 4.853, "c": 9.812}, "sites": [["Ba", "2b", 0, 0, 0], ["Zn", "2c", "1/3", "2/3", 0.25], ["C", "2d", "2/3", "1/3", 0.25], ["O", "6h", 0.3777, 0.1036, 0.25], ["F", "4f", "1/3", "2/3", 0.0456]], "relaxed_in": "r²SCAN", "starting_structure": "a measured one from the Crystallography Open Database"}, "values": {"has_imaginary_modes": false, "highest_frequency_cm-1": 1542, "optical_frequencies_at_gamma_cm-1": [69, 69, 89, 89, 102, 102, 111, 118, 124, 127, 127, 160, 160, 178, 178, 213, 228, 228, 239, 239, 245, 261, 269, 269, 273, 273, 273, 273, 283, 364, 388, 392, 407, 748, 748, 748, 748, 834, 844, 1101, 1101, 1457, 1457, 1460, 1460], "highest_longitudinal_frequency_at_gamma_cm-1": 1542, "frequencies_at_zone_boundary_cm-1": {"A": [43, 43, 43, 43, 66, 66, 98, 98, 98, 98, 140, 140, 140, 140, 144, 144, 202, 202, 202, 202, 247, 247, 259, 259, 259, 259, 273, 273, 273, 273, 273, 273, 389, 389, 418, 418, 748, 748, 748, 748, 844, 844, 1101, 1101, 1459, 1459, 1459, 1459], "M": [69, 72, 78, 81, 85, 99, 106, 109, 118, 126, 126, 128, 129, 135, 150, 162, 172, 207, 216, 221, 221, 225, 245, 251, 252, 267, 274, 295, 301, 302, 340, 347, 367, 367, 372, 374, 736, 736, 746, 746, 836, 838, 1099, 1099, 1473, 1477, 1510, 1534], "L": [75, 75, 80, 80, 85, 85, 110, 110, 120, 120, 121, 121, 141, 141, 153, 153, 195, 195, 212, 212, 221, 221, 248, 248, 258, 258, 288, 288, 300, 300, 342, 342, 366, 366, 378, 378, 736, 736, 746, 746, 837, 837, 1099, 1099, 1475, 1475, 1521, 1521]}, "dispersion_cm-1": {"(ζ, 0, 0)": {"ζ = 0": [0, 0, 0, 69, 69, 89, 89, 102, 111, 118, 118, 124, 127, 127, 160, 178, 178, 210, 213, 228, 228, 239, 239, 245, 261, 269, 269, 273, 273, 273, 283, 341, 364, 388, 392, 407, 748, 748, 748, 750, 834, 844, 1101, 1101, 1457, 1460, 1460, 1542], "ζ = 1/4*": [47, 50, 68, 74, 84, 93, 103, 110, 117, 122, 126, 130, 132, 139, 159, 166, 171, 198, 216, 221, 224, 227, 234, 240, 256, 269, 272, 282, 283, 287, 339, 340, 367, 377, 383, 384, 742, 743, 746, 748, 835, 840, 1098, 1101, 1466, 1467, 1491, 1538], "ζ = 1/2": [69, 72, 78, 81, 85, 99, 106, 109, 118, 126, 126, 128, 129, 135, 150, 162, 172, 207, 216, 221, 221, 225, 245, 251, 252, 267, 274, 295, 301, 302, 340, 347, 367, 367, 372, 374, 736, 736, 746, 746, 836, 838, 1099, 1099, 1473, 1477, 1510, 1534]}, "(ζ, ζ, 0)": {"ζ = 0": [0, 0, 0, 69, 69, 89, 89, 102, 111, 118, 118, 124, 127, 127, 160, 178, 178, 210, 213, 228, 228, 239, 239, 245, 261, 269, 269, 273, 273, 273, 283, 341, 364, 388, 392, 407, 748, 748, 748, 750, 834, 844, 1101, 1101, 1457, 1460, 1460, 1542], "ζ = 1/3*": [76, 76, 84, 87, 89, 89, 109, 109, 114, 122, 129, 129, 131, 139, 139, 168, 173, 208, 208, 223, 223, 241, 241, 249, 249, 255, 255, 309, 312, 315, 350, 350, 357, 357, 372, 372, 739, 739, 740, 741, 837, 837, 1100, 1100, 1494, 1495, 1495, 1516], "ζ = 1/2": [69, 72, 78, 81, 85, 99, 106, 109, 118, 126, 126, 128, 129, 135, 150, 162, 172, 207, 216, 221, 221, 225, 245, 251, 252, 267, 274, 295, 301, 302, 340, 347, 367, 367, 372, 374, 736, 736, 746, 746, 836, 838, 1099, 1099, 1473, 1477, 1510, 1534]}, "(0, 0, ζ)": {"ζ = 0": [0, 0, 0, 69, 69, 89, 89, 102, 102, 111, 118, 127, 127, 156, 160, 160, 178, 178, 228, 228, 239, 239, 245, 250, 261, 269, 269, 273, 273, 273, 273, 283, 388, 392, 407, 426, 748, 748, 748, 748, 844, 845, 1101, 1101, 1457, 1457, 1460, 1460], "ζ = 1/4*": [22, 22, 34, 60, 60, 93, 93, 93, 101, 101, 131, 131, 132, 152, 152, 152, 187, 187, 217, 217, 246, 249, 249, 249, 265, 267, 267, 273, 273, 273, 273, 280, 389, 391, 411, 424, 748, 748, 748, 748, 844, 845, 1101, 1101, 1458, 1458, 1460, 1460], "ζ = 1/2": [43, 43, 43, 43, 66, 66, 98, 98, 98, 98, 140, 140, 140, 140, 144, 144, 202, 202, 202, 202, 247, 247, 259, 259, 259, 259, 273, 273, 273, 273, 273, 273, 389, 389, 418, 418, 748, 748, 748, 748, 844, 844, 1101, 1101, 1459, 1459, 1459, 1459]}}, "density_of_states": {"bin_width_cm-1": 100, "percent_of_modes": [13, 23, 25, 14, 0, 0, 0, 8, 4, 0, 3, 1, 0, 0, 5, 3]}, "mean_frequency_cm-1": 420, "mean_frequency_by_element_cm-1": {"Ba": 92, "Zn": 189, "C": 1022, "O": 529, "F": 234}, "debye_temperature_of_the_mean_frequency_K": 805, "widest_gap_cm-1": 356, "branch_groups": [{"branches": 36, "range_cm-1": [0, 426], "kinetic_energy_percent": {"F": 33, "O": 30, "Ba": 17, "Zn": 17}}, {"branches": 4, "range_cm-1": [736, 750], "kinetic_energy_percent": {"O": 93}}, {"branches": 2, "range_cm-1": [834, 845], "kinetic_energy_percent": {"C": 77, "O": 22}}, {"branches": 2, "range_cm-1": [1098, 1101], "kinetic_energy_percent": {"O": 100}}, {"branches": 4, "range_cm-1": [1457, 1542], "kinetic_energy_percent": {"C": 73, "O": 27}}], "zero_point_energy_meV_per_atom": 78.1, "vibrational_free_energy_meV_per_atom": {"50 K": 78, "100 K": 75, "200 K": 63, "298 K": 43, "600 K": -53, "1000 K": -232}, "vibrational_entropy_J_per_K_mol_atoms": {"50 K": 2.1, "100 K": 7.0, "200 K": 16.1, "298 K": 22.9, "600 K": 37.1, "1000 K": 48.8}, "isochoric_heat_capacity_J_per_K_mol_atoms": {"50 K": 4.4, "100 K": 10.1, "200 K": 15.7, "298 K": 18.3, "600 K": 22.0, "1000 K": 23.6}, "isochoric_specific_heat_at_298_K_J_per_g_K": 0.488, "mean_on_site_force_constant_N_per_m": {"Ba": 81, "Zn": 182, "C": 921, "O": 412, "F": 72}, "rms_displacement_along_one_axis_at_298_K_Å": {"Ba": 0.095, "Zn": 0.09, "C": 0.084, "O": 0.101, "F": 0.12}, "rms_displacement_along_one_axis_at_0_K_Å": {"Ba": 0.039, "Zn": 0.043, "C": 0.051, "O": 0.06, "F": 0.068}, "rms_displacement_by_axis_at_298_K_Å": {"Ba": {"c": 0.091, "perpendicular to c": 0.097}, "Zn": {"c": 0.095, "perpendicular to c": 0.088}, "C": {"c": 0.096, "perpendicular to c": 0.078}, "O": {"c": 0.125, "perpendicular to c": 0.086}, "F": {"c": 0.102, "perpendicular to c": 0.128}}}, "ground_state": {"method": "r²SCAN", "program": "dft", "energy_above_hull_meV_per_atom": 0, "magnetic_order": "none"}, "notes_on_the_results": {"notes": ["The zone's boundary is listed only where a wave doubles the cell. The softest mode there has 53% of its kinetic energy on Ba, 19% on Zn, 13% on O and 11% on F, and moves the atoms mostly perpendicular to c. Ba moves furthest."]}, "run_times": {"this_property": ["r²SCAN single point (16 atoms, 144 k-points): 17 s on 4 vCPUs (AMD EPYC).", "r²SCAN single point, 44 runs: from 9 s (16 atoms, 144 k-points) to 39 s (32 atoms, 72 k-points) on 16 vCPUs (AMD EPYC), summing to 15 min.", "r²SCAN DFPT permittivity and Born charges with their ground state (16 atoms, 75 k-points, further k-points of its own for the field's response): 8 s on 16 vCPUs (AMD EPYC).", "phonopy, phonon spectrum and thermal properties from given force constants (16 atoms): 12 s on 4 vCPUs (Intel Xeon).", "phonopy, phonon density of states from given force constants (16 atoms): 5 s on 4 vCPUs (Intel Xeon).", "phonopy, phonon dispersion from given force constants (16 atoms): 1 s on 4 vCPUs (Intel Xeon).", "Together these used 4.1 vCPU-hours."]}}